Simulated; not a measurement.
{"formula": "Pd5PtGa2", "space_group": "Pbam", "property": "plasma frequency and Fermi velocity", "method": {"name": "r²SCAN", "program": "The DFT code and BoltzTraP2 26.3.1", "known_error": "In our tests on 28 metals, its plasma frequencies missed the measured ones by 13% in the median and were mostly too high, most of all in the magnets Fe and FeSn, at 1.7 and 2.6 times the measured."}, "notes": ["BoltzTraP2 interpolated the bands from 14762 irreducible k-points. The sums over the Fermi surface are at 300 K, without spin–orbit coupling. The plasma frequency is Drude's, unscreened. All electrons are taken to have one mean free path λ, which isn't calculated. Correlations that make electrons heavier are left out."], "values": {"plasma_frequency_eV": 4.36, "rms_fermi_velocity_1e5_m_per_s": 3.58, "resistivity_times_mean_free_path_1e-16_ohm_m2": 10.7, "lowest_plasma_frequency_eV": 4.15, "highest_plasma_frequency_eV": 4.52, "resistivity_times_mean_free_path_along_best_axis_1e-16_ohm_m2": 10.1, "resistivity_times_mean_free_path_along_worst_axis_1e-16_ohm_m2": 11.4}, "structure": {"cell": {"a": 5.504, "b": 11.012, "c": 3.881}, "sites": [["Pd", "2a", 0, 0, 0], ["Pd", "4g", 0.0015, 0.2497, 0], ["Pd", "4h", 0.2485, 0.8736, 0.5], ["Pt", "2c", 0, 0.5, 0], ["Ga", "4h", 0.2488, 0.6237, 0.5]], "relaxed_in": "r²SCAN", "starting_structure": "a calculated one from the Alexandria database"}, "ground_state": {"method": "r²SCAN", "program": "dft", "energy_above_hull_meV_per_atom": 55, "magnetic_order": "none"}, "notes_on_the_results": {"notes": ["The plasma frequency is 4.52 eV along a, 4.39 along b and 4.15 along c, with a root mean square of 4.36. On their own k-mesh, these sums have 0.83 states per eV and atom at the Fermi level.", "The resistivity times λ is 10.1 × 10⁻¹⁶ Ω m² along a, 10.6 along b and 11.4 along c, with a harmonic mean of 10.7."]}, "run_times": {"this_property": ["r²SCAN single point with band energies, 48 runs (16 atoms, 180 k-points): from 9 s (bands at 64 k-points) to 91 s (bands at 671 k-points) on 16 vCPUs, summing to 39 min.", "BoltzTraP2, band interpolation and Boltzmann transport, 5 runs (16 atoms, 10 bands): from 2 s (64 irreducible k-points) to 49 s (2,652 irreducible k-points) on 4 vCPUs (AMD EPYC), summing to 66 s.", "BoltzTraP2, band interpolation and Boltzmann transport, 2 runs (16 atoms, 10 bands): 2.8 min (7,245 irreducible k-points) and 14 min (14,762 irreducible k-points) on 32 vCPUs.", "Together these used 20 vCPU-hours."]}}